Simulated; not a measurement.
{"formula": "LaSe2", "space_group": "P2_1/c", "property": "point defect", "of": {"defect": "Cl on Se's site", "site": ["Se", "4e", 0.1344, 0.7418, 0.1253]}, "method": {"name": "HSE06 supercell at one k-point, with the atoms held where r²SCAN+rVV10 left them after a search in PBEsol, and corrected for its size", "program": "VASP 6.6.1, with our DFT code for the band gap and the permittivities, and pydefect 0.10.1 for the correction", "known_error": "Twenty donors' levels were 0.13 eV from measured ones on average, but the eight deeper than 0.1 eV were 0.3 off and the worst 1.2."}, "notes": ["Only the nearest neighbours are listed, so longer bonds may be left out.", "A shallow level's depth isn't the hybrid's own, since the model takes its mass and permittivity from the study in r²SCAN."], "caution": "Some of these results are doubtful; see the notes after them.", "values": {"host_band_gap_eV": 0.68, "stable_charges": [1, 0], "further_charges_may_be_stable": true, "transition_levels": [{"charges": "+1/0", "above_valence_band_eV": 0.68, "below_conduction_band_eV": 0.0, "kind": "shallow donor"}]}, "structure": {"cell": {"a": 8.585, "b": 4.262, "c": 8.516, "beta": 90.16}, "sites": [["La", "4e", 0.2236, 0.2211, 0.3727], ["Se", "4e", 0.1344, 0.7418, 0.1253], ["Se", "4e", 0.4978, 0.6762, 0.384]], "relaxed_in": "r²SCAN+rVV10", "starting_structure": "a calculated one from the Materials Project"}, "ground_state": {"method": "r²SCAN+rVV10", "program": "our DFT code", "energy_above_hull_meV_per_atom": 0, "magnetic_order": "none"}, "notes_on_the_results": {"notes": ["Charges from +1 to −1 were calculated, in a supercell of 48 atoms whose images lie 12.0 Å apart. There, at one mean-value k-point, away from Γ, VASP relaxed nine defect structures with PBEsol, and then, with r²SCAN+rVV10, the best at each charge that the defect held. A relaxation stops, often at its first step in the second functional, once it is predicted to gain under 4 meV more in the first or 8 meV in the second, and that gain is counted. One that runs out of steps may have up to 50 meV left. The size correction (after Kumagai and Oba) uses a static permittivity of 17 to 41 by axis. Of two sites it is on the one that is lowest at a charge of +1, by 0.02 eV in PBEsol. Its other charges were started only there, and on another site its levels may differ.", "VASP then ran HSE06 on two of the defect's structures and on the perfect cell, with the atoms held. Those are the states that were stable in r²SCAN or might become so, and the hybrid hasn't tested any other charge. The valence-band top is the perfect cell's highest level, moved by r²SCAN's step from its k-point to the true top, and the gap of 0.7 eV is HSE06's by our DFT code.", "As the Fermi level rises through the gap, the defect's charge goes from +1 to 0. (+1/0) is shallow: no deeper state of its electron was found, and a hydrogen-like model with a calculated band mass of 0.41 free-electron masses binds it by under 0.01 eV. No negative state was found to be stable in the gap.", "Counting from the valence-band top, the study from r²SCAN+rVV10's energies, in the same gap, has (+1/0) shallow, under 0.01 eV from the conduction-band bottom by a hydrogen-like model.", "At a charge of +1, it has 5 La at 3.07 to 3.35 Å and 5 Se at 3.65 to 3.75 Å, where Se had 5 La at 3.02 to 3.23 Å and 5 Se at 3.66 to 3.80 Å.", "In HSE06 some of the charge is in a band at a charge of 0, so that state is left out.", "Much of the conduction-band bottom lies on La, whose 4f levels r²SCAN+rVV10 misplaces, so the defect's levels are less sure than usual. At a charge of −1 the extra electrons spread widely from each of the search's usual starting structures that settled in PBEsol, whose conduction band lies too low. So four distorted starting structures were relaxed again at a k-point where that band lies 0.13 eV higher. None gave a settled structure with those electrons localised in the gap. A DX centre isn't ruled out.", "These further numbers aren't settled. A state at a charge of 0 isn't counted, since some of the charge is in a band. If it is counted, then by HSE06's own states, at +1 and 0, (+1/0) lies 0.50 eV inside the conduction band. The energy of so spread an electron depends on the cell. At its one k-point, the perfect crystal's lowest empty level lies 0.71 eV above the conduction-band bottom, and the electron gains up to 0.10 eV by exchange with itself.", "The remaining notes are on the crystal's structure and ground state.", "In r²SCAN+rVV10, a gap as narrow as this crystal's is often half the real one, or less."]}, "run_times": {"this_property": ["Our DFT code, r²SCAN single point, 2 runs (12 atoms): 10 s (36 k-points) and 18 s (108 k-points) on 4 vCPUs (AMD EPYC).", "Our DFT code, r²SCAN single point with band energies (12 atoms, 72 k-points, bands at 147 k-points): 20 s on 16 vCPUs (AMD EPYC).", "Our DFT code, r²SCAN single point with band energies, 3 runs (12 atoms, 72 k-points): from 13 s (bands at 4 k-points) to 19 s (bands at 31 k-points) on 4 vCPUs (AMD EPYC), summing to 49 s.", "Our DFT code, HSE06 single point with band energies (12 atoms, 72 k-points, bands at 2 k-points): 6.6 min on 16 vCPUs (AMD EPYC).", "Our DFT code, r²SCAN DFPT Γ-point phonons, permittivity and Born charges with their ground state (12 atoms, 72 k-points, 270-point k-mesh for the density and further k-points of its own for the field's response): 4.4 min on 16 vCPUs (AMD EPYC).", "pydefect, finite-size charge corrections, 9 runs: 2 s each on 4 vCPUs, summing to 18 s.", "Its runs, timed or not, include those on the perfect crystal, and the semilocal search for the defect's structures."]}}